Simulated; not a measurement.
{"formula": "Zr2As", "space_group": "P-62m", "property": "electric field gradients and quadrupole couplings", "method": {"name": "r²SCAN", "program": "dft", "known_error": "In our tests on 74 crystals, 83 quadrupole couplings of various elements lay typically 10% from the measured ones, and within 25% four times in five, though small ones can be far off."}, "notes": ["The gradients are for atoms at rest. Vzz is the tensor's principal value of largest size. A coupling is the size of eQVzz/h, for the isotope's tabulated quadrupole moment Q (Stone, IAEA, INDC(NDS)-0833, 2021). A site's number counts its element's sites in the structure's order."], "caution": "Some of these results are doubtful; see the notes after them.", "values": {"sites": {"Zr1": {"Vzz_1e21_V_per_m2": -4.79, "asymmetry": 0.48, "isotope": "91Zr", "quadrupole_coupling_size_MHz": 20.4, "highest_NQR_line_MHz": 5.86}, "Zr2": {"Vzz_1e21_V_per_m2": 0.38, "asymmetry": 0.97, "isotope": "91Zr", "quadrupole_coupling_size_MHz": 1.64, "highest_NQR_line_MHz": 0.435}, "As1": {"Vzz_1e21_V_per_m2": -7.06, "asymmetry": 0.0, "Vzz_axis": "along c", "isotope": "75As", "quadrupole_coupling_size_MHz": 53.1, "highest_NQR_line_MHz": 26.5}, "As2": {"Vzz_1e21_V_per_m2": 1.87, "asymmetry": 0.0, "Vzz_axis": "along c", "isotope": "75As", "quadrupole_coupling_size_MHz": 14.0, "highest_NQR_line_MHz": 7.02}}}, "structure": {"cell": {"a": 7.338, "c": 3.839}, "sites": [["Zr", "3f", 0.4091, 0, 0], ["Zr", "3g", 0.7449, 0, 0.5], ["As", "1a", 0, 0, 0], ["As", "2d", "1/3", "2/3", 0.5]], "relaxed_in": "r²SCAN", "starting_structure": "a calculated one from the Alexandria database"}, "ground_state": {"method": "r²SCAN", "program": "dft", "energy_above_hull_meV_per_atom": 46, "magnetic_order": "none"}, "notes_on_the_results": {"notes": ["By Löwdin's projections, As1's p orbital along the axis of Vzz holds 1.25 electrons, and the two across it 1.25 each on average; As2's p orbital along the axis of Vzz holds 1.28 electrons, and the two across it 1.29 each on average. These counts move charge from anions to cations, so they compare only between sites with like neighbours, and to about 0.03 electron. In our tests an imbalance of under 0.2 electron followed the gradient poorly.", "At Zr1 and Zr2, a coarser mesh of k-points may change the gradient by up to a quarter, or by 0.04 × 10²¹ V/m² where it is small.", "Where the asymmetry is near 1, Vzz's sign and axis say little.", "The remaining notes are on the crystal's structure and ground state.", "Another structure of this formula, one built by analogy with a form of Hf₂As, in space group Pnnm, lies 44 meV per atom below the crystal."]}, "run_times": {"this_property": ["r²SCAN single point with electric field gradients (9 atoms, 2,541 k-points): 35 s on 16 vCPUs (Intel Xeon).", "r²SCAN single point with electric field gradients (9 atoms, 1,377 k-points): 67 s on 4 vCPUs (Intel Xeon).", "r²SCAN single point (9 atoms, 637 k-points): 47 s on 4 vCPUs (Intel Xeon).", "Together these used 17 vCPU-minutes."]}}